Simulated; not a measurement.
{"series": "Exchange of hydroxide, oxide or water for Cl⁻, and a proton, to give Sb(III) with 1 × chloride, at a net charge of q", "what_changes": "the net charge q, by protons", "about": "These values are gathered from the members' own records, and the series may have further members that aren't given here. A pair of members is compared in the methods that have both. The methods disagree on it if two put it in opposite orders, each by more than any stated margin, and it's otherwise too close to tell if one is within that margin. Signs are counted likewise. A percentage is null where the mean size is within the margin. Agreement between methods doesn't show that they're right.", "quantities": [{"quantity": "log₁₀ K of exchange, with 12 outer waters", "methods_and_checks": ["Single points in def2-TZVPD and SMD water, with any CCSD(T) in a local approximation (DLPNO) and near its basis limit, on B3LYP-D4's structures and vibrations of the lowest forms that a learned potential proposed, at 25 °C. Any CCSD(T) has ωB97M-V's outer waters. All methods share their arrangements, which scatter by about 6 kJ/mol a solute, so small differences between members may be chance. We found too few measured constants of this sort to check it. As a rough guide, this is the check of our binding constants. Against 553 binding constants that were measured, or follow from measured constants, ωB97M-V's values with 12 outer waters were 2.5 powers of ten off on average (50% of their mean size), with a mean error of +1.8."], "members": [{"member": "q = 0", "note": "[Sb(OH)₃] + Cl⁻ + H⁺ ⇌ [SbCl(OH)₂] + H₂O.", "ωB97M-V": -0.2, "PBE0-D3(BJ)": -0.8, "r²SCAN-D4": -2.3, "CCSD(T)": 0.4}, {"member": "q = −1", "note": "[Sb(OH)₄]⁻ + Cl⁻ + H⁺ ⇌ [SbCl(OH)₃]⁻ + H₂O.", "ωB97M-V": 9.9, "PBE0-D3(BJ)": 9.3, "r²SCAN-D4": 7.6, "CCSD(T)": 11.3}], "agreement": {"margin": 0.5, "all methods": {"on_each_member's_sign": {"agree": 1, "disagree": 0, "too_close_to_tell": 1}, "on_each_pair's_order": {"agree": 1, "disagree": 0}}, "PBE0-D3(BJ) against ωB97M-V": {"on_each_member's_sign": {"agree": 1, "disagree": 0, "too_close_to_tell": 1}, "on_each_pair's_order": {"agree": 1, "disagree": 0}, "mean_difference": -0.6, "mean_absolute_difference_as_percent_of_the_mean_size": 11.9, "mean_absolute_difference_in_changes_between_members_as_percent_of_their_mean_size": 0.0}, "r²SCAN-D4 against ωB97M-V": {"on_each_member's_sign": {"agree": 1, "disagree": 0, "too_close_to_tell": 1}, "on_each_pair's_order": {"agree": 1, "disagree": 0}, "mean_difference": -2.2, "mean_absolute_difference_as_percent_of_the_mean_size": 43.6, "mean_absolute_difference_in_changes_between_members_as_percent_of_their_mean_size": 2.0}, "CCSD(T) against ωB97M-V": {"on_each_member's_sign": {"agree": 1, "disagree": 0, "too_close_to_tell": 1}, "on_each_pair's_order": {"agree": 1, "disagree": 0}, "mean_difference": 1.0, "mean_absolute_difference_as_percent_of_the_mean_size": 19.8, "mean_absolute_difference_in_changes_between_members_as_percent_of_their_mean_size": 7.9}}}, {"quantity": "log₁₀ K of exchange, with no outer waters", "methods_and_checks": ["Single points in def2-TZVPD and SMD water, with any CCSD(T) in a local approximation (DLPNO) and near its basis limit, on B3LYP-D4's structures and vibrations of the lowest forms that a learned potential proposed, at 25 °C. Each species' form was chosen by ωB97M-V, allowing for outer waters, and so needn't be its lowest without them, or in another method. We found too few measured constants of this sort to check it. As a rough guide, this is the check of our binding constants. Against 553 binding constants that were measured, or follow from measured constants, ωB97M-V's values with no outer waters were 9.3 powers of ten off on average (185% of their mean size), with a mean error of +9.3."], "members": [{"member": "q = 0", "note": "[Sb(OH)₃] + Cl⁻ + H⁺ ⇌ [SbCl(OH)₂] + H₂O.", "ωB97M-V": 5.9, "PBE0-D3(BJ)": 9.6, "r²SCAN-D4": 7.8, "LC-ωPBE-D3(BJ)": 9.1, "CCSD(T)": 8.1}, {"member": "q = −1", "note": "[Sb(OH)₄]⁻ + Cl⁻ + H⁺ ⇌ [SbCl(OH)₃]⁻ + H₂O.", "ωB97M-V": 16.9, "PBE0-D3(BJ)": 20.2, "r²SCAN-D4": 18.5, "LC-ωPBE-D3(BJ)": 20.0, "CCSD(T)": 20.0}], "agreement": {"margin": 0.5, "all methods": {"on_each_member's_sign": {"agree": 2, "disagree": 0}, "on_each_pair's_order": {"agree": 1, "disagree": 0}}, "PBE0-D3(BJ) against ωB97M-V": {"on_each_member's_sign": {"agree": 2, "disagree": 0}, "on_each_pair's_order": {"agree": 1, "disagree": 0}, "mean_difference": 3.5, "mean_absolute_difference_as_percent_of_the_mean_size": 30.7, "mean_absolute_difference_in_changes_between_members_as_percent_of_their_mean_size": 3.6}, "r²SCAN-D4 against ωB97M-V": {"on_each_member's_sign": {"agree": 2, "disagree": 0}, "on_each_pair's_order": {"agree": 1, "disagree": 0}, "mean_difference": 1.75, "mean_absolute_difference_as_percent_of_the_mean_size": 15.4, "mean_absolute_difference_in_changes_between_members_as_percent_of_their_mean_size": 2.7}, "LC-ωPBE-D3(BJ) against ωB97M-V": {"on_each_member's_sign": {"agree": 2, "disagree": 0}, "on_each_pair's_order": {"agree": 1, "disagree": 0}, "mean_difference": 3.15, "mean_absolute_difference_as_percent_of_the_mean_size": 27.6, "mean_absolute_difference_in_changes_between_members_as_percent_of_their_mean_size": 0.9}, "CCSD(T) against ωB97M-V": {"on_each_member's_sign": {"agree": 2, "disagree": 0}, "on_each_pair's_order": {"agree": 1, "disagree": 0}, "mean_difference": 2.65, "mean_absolute_difference_as_percent_of_the_mean_size": 23.2, "mean_absolute_difference_in_changes_between_members_as_percent_of_their_mean_size": 8.2}}}, {"quantity": "the product's shortest bond from the centre to that ligand, in Å", "methods_and_checks": ["B3LYP-D4 in C-PCM water, with no outer waters. Each species' form was chosen by ωB97M-V, allowing for outer waters, and so needn't be its lowest without them, or in another method."], "members": [{"member": "q = 0", "note": "In [SbCl(OH)₂].", "B3LYP-D4": 2.468}, {"member": "q = −1", "note": "In [SbCl(OH)₃]⁻.", "B3LYP-D4": 2.902}]}]}